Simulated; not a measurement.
{"formula": "RbNpVBr6", "space_group": "P-31c", "property": "magnetic ground state among collinear orders", "method": {"name": "r²SCAN+U (U = 1 eV on Np and 1 eV on V)", "program": "dft", "known_error": "On oxides and halides with a U in our tests, it told rightly whether a magnet has a net moment or is an antiferromagnet in 158 of 184, missed measured ordered moments by 0.3 μB on average, and gave an order to 10 of 11 that really have none."}, "notes": ["The moments are spins alone, and a site's is that within a sphere whose radius is about 0.4 of its atom's shortest bond.", "The values with spin–orbit coupling rest on a further run, with no atom moved and the spins started along c. All the others leave it out. A small change in an actinide's spin doesn't show that the coupling matters little.", "The moments on neptunium are the spins alone, without the orbital moment, which opposes the spin and is usually as large or larger. The real moments on neptunium, and their order, may be quite different, or they may vanish.", "In our tests on five chlorides and bromides, the gap in r²SCAN with a U was up to 1.5 eV too narrow."], "caution": "Some of these results are doubtful; see the notes after them.", "structure": {"cell": {"a": 7.161, "c": 15.419}, "sites": [["Rb", "2b", 0, 0, 0], ["Np", "2c", "1/3", "2/3", 0.25], ["V", "2d", "2/3", "1/3", 0.25], ["Br", "12i", 0.0246, 0.3761, 0.6458]], "relaxed_in": "r²SCAN+U (U = 1 eV on Np and 1 eV on V)", "starting_structure": "a calculated one from the Alexandria database"}, "values": {"magnetic_order": "ferromagnetic", "kind_of_order_is_decided_in_this_method": false, "net_moment_μB_per_formula_unit": 7.0, "magnetisation_T": 0.24, "site_moments_μB": {"Np": 3.78, "V": 2.61}, "with_spin_orbit": {"sizes_of_spin_moments_μB": {"Np": 3.65, "V": 2.61}, "net_spin_moment_μB_per_formula_unit": 6.88}, "without_it_on_the_same_k_points": {"sizes_of_spin_moments_μB": {"Np": 3.78, "V": 2.61}, "net_spin_moment_μB_per_formula_unit": 7.0}, "list_of_orders": [{"order": "parallel spins", "energy_meV_per_magnetic_atom": 0}, {"order": "spins opposed in none of the Np–V pairs at 4.13 Å and half at 7.71 Å", "energy_meV_per_magnetic_atom": 0.0}, {"order": "spins opposed in none of the Np–V pairs at 4.13 Å and all at 7.71 Å", "energy_meV_per_magnetic_atom": 0.0}, {"order": "spins opposed in 1/3 of the Np–V pairs at 4.13 Å and half at 7.71 Å", "energy_meV_per_magnetic_atom": 1.3}, {"order": "spins opposed in all of the Np–V pairs at 4.13 Å and none at 7.71 Å", "energy_meV_per_magnetic_atom": 3.5}, {"order": "Np opposed to V (spins opposed in all of the Np–V pairs at 4.13 Å and all at 7.71 Å)", "energy_meV_per_magnetic_atom": 3.5}]}, "ground_state": {"method": "r²SCAN+U", "program": "dft", "energy_above_hull_meV_per_atom": 42}, "notes_on_the_results": {"notes": ["By their coarse meshes of k-points, the list's energies can be several meV off.", "The magnetic order is undecided, since the lowest states are too close to rank with confidence. One of them has opposed spins and no net moment, and the values are for another.", "This is the lowest state found from 13 collinear starts. The list's distances and energies, per Np or V atom, are from rougher runs with fewer k-points, on the structure relaxed from parallel spins. In the rougher runs, an opposed order at +2.5 meV per Np or V atom has a gap in r²SCAN+U that is 0.07 eV wider than parallel spins'. The list leaves out further states, from +1.3 up.", "The electrons with a U may settle in several states, and this is the lowest that a search found in this cell."]}}